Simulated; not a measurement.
{"material": "amorphous Ge₅₀Ga₁₆S₃₄", "family": "selector and phase-change alloys", "design": {"base": "Ge", "second": "S", "second_percent": 34, "third": "Ga", "third_percent": 16, "fourth": null, "fourth_percent": 0}, "nominal_atomic_percent": {"Ga": 16.0, "Ge": 50.0, "S": 34.0}, "method": "One cell of this glass, which learned potentials quenched from the melt and DFT then relaxed. One cell's values scatter about the glass's. The melts were cooled under a load, which was chosen to bring six trial glasses near their measured densities. So fast a quench leaves more disorder than a real glass has, and the composition may really crystallise or unmix. VASP then calculated the cells in r²SCAN+rVV10 at one k-point, without spin. A cell counts as relaxed if no force is over 0.15 eV/Å. A learned potential proposes how the ions follow a strain or a field, and directions in which it slides are pinned. That can leave one cell's modulus a fifth too high. The moduli are Voigt's averages, an upper bound. Neighbours are counted within 0.4 Å of the sum of their covalent radii but not across four-membered rings, and their means are over the atoms. The mean bond length averages each kind of bond's median. The formation energy is from the elements' crystals and molecules, whose runs had their own cutoff and k-meshes, with no correction. The electrons' responses are plain r²SCAN's. The spectrum is of independent electrons on a finer mesh, with the empty bands raised by HSE06's shift. Tauc's line is fitted where α is 100,000 to 400,000 per cm. The index is at 1550 nm, from that spectrum alone. The index leaves out the defects' absorption, below the Tauc gap or under 0.25 eV in r²SCAN. A nearly gapless cell's index can be a fifth from the others'.", "check_against_measurements": {"summary": "Against measurements on chalcogenide films and glasses, this method's mean error, and its root-mean-square error in a change, were: density 3% low and 4% (32 cases, and 1 with no value); Young's modulus 14% low and 20% (32 cases); index 7% high and 11% (18 cases); dielectric constant κ 4% high and 24% (8 cases, and 2 with no value); Tauc gap 22% low and 29% (27 cases). Over amorphous materials of all sorts, they were 1% high and 2% for 50 bond lengths, and 1% high and 13% for 53 coordination numbers. Between like materials the Tauc gap did no better than predicting no change. There were too few cases to judge dielectric constant κ. No formation energy or thermal conductivity was compared.", "properties": {"density": {"bar": "met", "least_change_taken_as_resolved": "10%"}, "Young's modulus": {"bar": "missed, with an error in a change of 20%, against a bar of 13% and 44% for predicting no change", "least_change_taken_as_resolved": "22%"}, "refractive index": {"bar": "missed, with an error in a change of 11%, against a bar of 3.5% and 22% for predicting no change", "least_change_taken_as_resolved": "13%"}, "mean bond length": {"bar": "missed, with an error in a change of 2.7% among films, against a bar of 2% and 22% for predicting no change", "least_change_taken_as_resolved": "4%"}, "mean coordination number": {"bar": "missed, with an error in a change of 13% (15% among films), against a bar of 10% and 69% for predicting no change", "least_change_taken_as_resolved": "17%"}}, "failed": {"Tauc gap, between like materials": "an error in a change of 29%, against a bar of 9% and 24% for predicting no change"}}, "atoms_in_the_cell": {"Ga": 16, "Ge": 50, "S": 34}, "density_g_per_cm3": 4.272, "youngs_modulus_gpa": 65.996, "mean_coordination": 3.48, "mean_bond_length_angstrom": 2.409, "formation_energy_ev_per_atom": -0.2, "bulk_modulus_gpa": 41.511, "shear_modulus_gpa": 26.718, "failures": [], "structure_from_the_learned_potential": {"cubic_cell_side_angstrom": 13.226, "positions_angstrom": {"Ga": [[13.211, 4.554, 8.94], [5.478, 6.66, 4.963], [5.64, 13.115, 4.953], [4.371, 2.16, 0.501], [6.237, 2.588, 8.257], [3.28, 4.413, 3.324], [10.46, 3.57, 11.867], [6.233, 3.234, 5.205], [6.946, 4.326, 11.287], [1.221, 6.409, 6.201], [6.328, 5.642, 8.002], [1.642, 7.745, 10.18], [13.151, 0.997, 11.594], [3.563, 7.304, 13.185], [8.647, 10.912, 10.322], [7.033, 0.693, 12.728]], "Ge": [[4.534, 11.257, 0.078], [12.903, 8.332, 11.442], [2.14, 1.892, 5.988], [7.171, 6.706, 11.387], [0.445, 11.375, 6.818], [9.417, 6.427, 1.584], [10.823, 10.333, 0.885], [1.057, 1.873, 1.787], [3.866, 9.631, 7.484], [1.883, 1.655, 8.488], [0.717, 12.632, 1.686], [3.858, 10.297, 2.413], [10.993, 1.528, 8.162], [1.241, 5.246, 13.208], [13.021, 2.95, 3.776], [7.831, 7.233, 9.087], [3.624, 9.186, 10.001], [1.112, 2.798, 12.729], [2.55, 8.414, 5.69], [7.73, 10.251, 2.846], [5.276, 8.215, 11.715], [9.2, 7.389, 12.5], [11.947, 13.141, 6.323], [2.078, 11.626, 3.483], [6.533, 9.804, 13.085], [10.989, 6.999, 10.807], [5.844, 0.269, 8.885], [12.351, 10.498, 12.212], [2.838, 11.832, 7.285], [1.593, 4.204, 5.111], [3.244, 13.058, 5.176], [10.253, 9.964, 5.518], [10.853, 9.687, 7.906], [6.329, 10.045, 6.953], [10.226, 7.282, 8.48], [8.948, 9.855, 12.516], [7.928, 9.239, 5.129], [9.286, 1.202, 5.35], [11.358, 8.106, 1.912], [3.401, 13.058, 9.33], [10.418, 12.274, 4.534], [0.106, 7.525, 0.496], [10.288, 0.957, 1.087], [11.987, 8.733, 4.23], [0.843, 9.995, 4.824], [10.449, 5.577, 6.435], [9.307, 3.118, 2.077], [3.05, 11.391, 11.23], [11.504, 12.321, 2.222], [0.893, 12.093, 12.426]], "S": [[6.623, 8.532, 1.739], [10.666, 2.936, 4.036], [3.942, 8.019, 3.934], [11.901, 3.715, 7.302], [7.703, 7.018, 5.256], [4.656, 2.389, 6.586], [10.754, 4.464, 0.779], [2.026, 8.662, 0.969], [7.138, 1.433, 4.075], [4.468, 6.087, 6.878], [12.304, 6.622, 5.146], [2.014, 3.708, 9.262], [5.709, 11.214, 3.6], [13.093, 0.822, 9.278], [7.056, 12.743, 10.692], [10.886, 1.292, 12.034], [5.359, 4.146, 9.637], [6.743, 12.361, 7.015], [2.523, 5.987, 11.464], [3.307, 5.273, 1.16], [3.155, 2.35, 11.933], [7.652, 3.886, 6.932], [8.537, 12.869, 0.716], [7.096, 9.476, 9.071], [6.552, 2.917, 13.137], [0.494, 6.7, 8.379], [10.076, 11.641, 8.79], [0.175, 0.992, 4.908], [8.829, 3.52, 10.357], [12.148, 4.93, 10.999], [3.282, 2.155, 2.545], [5.602, 4.738, 3.609], [13.036, 9.957, 8.423], [5.267, 0.057, 0.829]]}}, "structure_relaxed_by_dft": {"cubic_cell_side_angstrom": 13.14, "positions_angstrom": {"Ga": [[13.098, 4.547, 8.872], [5.525, 6.662, 4.835], [5.629, 13.075, 4.976], [4.279, 2.125, 0.494], [6.182, 2.587, 8.207], [3.266, 4.418, 3.299], [10.414, 3.502, 11.74], [6.236, 3.259, 5.129], [6.858, 4.289, 11.22], [1.2, 6.351, 6.145], [6.296, 5.627, 7.904], [1.543, 7.691, 10.165], [13.078, 0.902, 11.561], [3.548, 7.343, 13.085], [8.695, 10.84, 10.298], [6.96, 0.624, 12.719]], "Ge": [[4.525, 11.132, 0.111], [12.775, 8.411, 11.441], [2.132, 1.846, 6.015], [7.107, 6.651, 11.343], [0.437, 11.316, 6.828], [9.41, 6.344, 1.591], [10.945, 10.265, 0.762], [0.995, 1.863, 1.767], [3.852, 9.543, 7.458], [1.882, 1.653, 8.498], [0.774, 12.52, 1.664], [3.965, 10.248, 2.55], [10.908, 1.543, 8.155], [1.206, 5.265, 0.012], [12.944, 2.864, 3.81], [7.764, 7.195, 9.04], [3.532, 9.107, 9.946], [0.999, 2.835, 12.636], [2.511, 8.383, 5.68], [7.762, 10.079, 2.779], [5.252, 8.197, 11.584], [9.15, 7.315, 12.428], [11.831, 13.037, 6.338], [2.084, 11.528, 3.496], [6.53, 9.755, 12.996], [10.94, 6.998, 10.752], [5.831, 0.284, 8.882], [11.9, 10.7, 11.605], [2.831, 11.76, 7.253], [1.614, 4.157, 5.114], [3.245, 12.975, 5.163], [10.233, 9.854, 5.503], [10.796, 9.617, 7.876], [6.328, 9.943, 6.936], [10.16, 7.237, 8.436], [8.96, 9.78, 12.502], [7.914, 9.128, 5.097], [9.207, 1.14, 5.314], [11.282, 8.082, 1.896], [3.406, 12.975, 9.312], [10.385, 12.151, 4.493], [0.12, 7.515, 0.516], [10.242, 0.933, 1.084], [11.922, 8.643, 4.178], [0.81, 9.946, 4.831], [10.341, 5.542, 6.37], [9.267, 3.103, 2.049], [2.995, 11.302, 11.212], [11.476, 12.182, 2.207], [0.816, 11.846, 12.369]], "S": [[6.492, 8.415, 1.715], [10.618, 2.985, 4.029], [3.884, 8.085, 3.853], [11.822, 3.662, 7.232], [7.76, 6.892, 5.154], [4.63, 2.439, 6.492], [10.743, 4.381, 0.747], [1.993, 8.785, 0.852], [7.118, 1.441, 3.987], [4.447, 6.068, 6.718], [12.205, 6.504, 5.022], [2.016, 3.746, 9.159], [5.807, 11.152, 3.633], [13.015, 0.809, 9.222], [6.957, 12.561, 10.696], [10.766, 1.201, 11.921], [5.273, 4.159, 9.559], [6.717, 12.276, 7.013], [2.544, 5.971, 11.403], [3.297, 5.281, 1.138], [3.052, 2.305, 11.849], [7.647, 3.862, 6.882], [8.462, 12.737, 0.822], [7.045, 9.422, 9.08], [6.483, 2.859, 13.073], [0.444, 6.696, 8.29], [9.865, 11.593, 8.544], [0.196, 0.898, 4.914], [8.75, 3.521, 10.244], [12.093, 4.915, 10.948], [3.208, 2.157, 2.548], [5.593, 4.734, 3.496], [12.96, 9.935, 8.461], [5.146, 0.013, 0.925]]}}, "run_times": ["melt and quench on a learned NEP in LAMMPS, and an anneal on PET-MAD-S 1.6, 6 runs (100 atoms): 838 to 1,023 s each on 4 vCPUs (Intel Xeon).", "r²SCAN+rVV10 relaxation in VASP, 6 runs (100 atoms): 301 to 524 s each on 16 vCPUs (AMD EPYC, Intel Xeon).", "r²SCAN response to a field in VASP, 4 runs (100 atoms): 944 to 2,172 s each on 16 vCPUs (AMD EPYC, Intel Xeon).", "r²SCAN+rVV10 force constants in VASP, 4 runs (100 atoms): 378 to 482 s each on 16 vCPUs (AMD EPYC, Intel Xeon).", "r²SCAN+rVV10 elastic constants in VASP, 6 runs (100 atoms): 558 to 1,674 s each on 16 vCPUs (AMD EPYC, Intel Xeon).", "HSE06 levels in VASP, 4 runs (100 atoms): 117 to 284 s each on 16 vCPUs (AMD EPYC, Intel Xeon).", "r²SCAN optical spectrum in VASP, 4 runs (100 atoms): 330 to 769 s each on 16 vCPUs (AMD EPYC, Intel Xeon)."]}